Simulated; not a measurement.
{"formula": "Tl9GdTe6", "space_group": "I4/m", "property": "orbital make-up of the electronic states", "method": {"name": "r²SCAN+rVV10, with Löwdin's projections of the states", "program": "our DFT code", "known_error": "In our tests on 61 crystals, our DFT code and VASP agreed within 0.05 eV on a centre and 1 point on a share nine times in ten, but another choice of orbitals often changes a share by 10 to 60% of itself, and typically moves a centre by 0.1 eV, or by 0.3 for an early metal's d and 0.7 for a metal's p."}, "notes": ["Our DFT code projects the states on free atoms' orbitals, made orthogonal by Löwdin's method, and our own script averages over energy, so counts and shares are approximate.", "A shell's centre is the mean energy of the middle 80% of its filled states, over all its element's atoms, and its marks are the means around their 10% and 90% points. Its count includes its share of the bonds, so a formally empty shell has one too.", "r²SCAN puts Gd's filled 4f states about 3 eV too high, and its empty ones too low.", "The shares of the highest filled and the lowest empty state are means over any states that are degenerate with them. Those within 0.3 eV can differ, since a flatter band nearby can outweigh that state.", "The rest of the states lies in shells that aren't named, such as most elements' outer s, or in no orbital, as between the atoms. Most metals' empty p shells aren't projected on, so their neighbours' counts and shares take in part of that weight.", "The d shell of Gd is wide enough to take in part of the neighbours' states, so its weight in the filled states can be too high.", "These states are calculated without spin–orbit coupling, which would split Gd 4f, Te 5p and Tl 6p.", "The remaining notes are on the crystal's structure and ground state.", "Without spin–orbit coupling, a narrow gap in r²SCAN+rVV10 of a compound of Sb, Te, Hg or Tl can be too wide as well as too narrow.", "With spin–orbit coupling a gap in r²SCAN+rVV10 is usually too narrow, so it needn't be nearer the real one than the gap without.", "r²SCAN+rVV10 can choose the wrong magnetic order, or give one to a crystal that really has none."], "caution": "The crystal's structure or ground state is in some doubt; see the notes after the results.", "values": {"filled_shells": {"Tl 6s": {"electrons_per_atom": 1.8, "centre_eV": -5.18, "lower_mark_eV": -7.2, "upper_mark_eV": -1.3}, "Tl 6p": {"electrons_per_atom": 1.2, "centre_eV": null, "lower_mark_eV": null, "upper_mark_eV": -1.2}, "Gd 5d": {"electrons_per_atom": 1.8, "centre_eV": null, "lower_mark_eV": null, "upper_mark_eV": -1.0}, "Gd 4f": {"electrons_per_atom": 7.1, "centre_eV": -5.67, "lower_mark_eV": -5.7, "upper_mark_eV": -5.6}, "Te 5s": {"electrons_per_atom": 1.7, "centre_eV": -10.68, "lower_mark_eV": -11.9, "upper_mark_eV": -7.9}, "Te 5p": {"electrons_per_atom": 4.4, "centre_eV": -1.97, "lower_mark_eV": -4.8, "upper_mark_eV": -0.7}}, "shares_within_0.3_eV_of_the_valence_band_top_percent": {"Te 5p": 57, "Tl 6s": 30, "Tl 6p": 11, "Te 5s": 1, "the rest": 1}, "shares_within_0.3_eV_of_the_conduction_band_bottom_percent": {"Tl 6p": 68, "Te 5s": 8, "Gd 5d": 7, "Te 5p": 7, "Tl 6s": 5, "Gd 4f": 2, "the rest": 3}, "shares_of_the_highest_filled_state_percent": {"Te 5p": 55, "Tl 6s": 34, "Tl 6p": 9, "Te 5s": 2, "the rest": 1}, "shares_of_the_lowest_empty_state_percent": {"Tl 6p": 75, "Te 5s": 9, "Tl 6s": 8, "Te 5p": 2, "Gd 5d": 2, "Gd 4f": 1, "the rest": 4}, "other_spins_edge_below_the_valence_band_top_eV": 0.02, "other_spins_edge_above_the_conduction_band_bottom_eV": 0.0, "top_and_bottom_have_opposite_spins": true}, "structure": {"cell": {"a": 8.886, "c": 13.161}, "sites": [["Tl", "2a", 0, 0, 0], ["Tl", "16i", 0.1392, 0.3456, 0.1602], ["Gd", "2b", 0, 0, 0.5], ["Te", "4e", 0, 0, 0.264], ["Te", "8h", 0.1762, 0.6502, 0]], "relaxed_in": "r²SCAN+rVV10", "starting_structure": "a calculated one from the Materials Project"}, "ground_state": {"method": "r²SCAN+rVV10", "program": "our DFT code", "energy_above_hull_meV_per_atom": 0, "magnetic_order": "ferromagnetic", "kind_of_order_is_decided_in_this_method": false}, "notes_on_the_results": {"notes": ["Part of Tl 6p lies far down, among the s bands, which pull its lower mark down to −10.8 eV, and can pull its centre too, which comes out at −4.06 eV, so neither is given as a value.", "Part of Gd 5d lies far down, among the s bands, which pull its lower mark down to −9.6 eV, and can pull its centre too, which comes out at −3.04 eV, so neither is given as a value.", "Energies are from the valence-band top, and states are counted down to −12 eV, or −17 for Tl 6s, Tl 6p, Gd 5d, Te 5s and Te 5p. A shell may have gaps between its marks, so its centre is a mean and needn't be a level. Weight in a distant band can pull a mark far out, and the centre too.", "The remaining notes are on the crystal's structure and ground state.", "The magnetic order is undecided, since the lowest states are too close to rank with confidence. The spins lie 8.9 Å or more apart and hardly couple, so they would be paramagnetic at all but the lowest temperatures."]}, "run_times": {"this_property": ["Our DFT code, r²SCAN+rVV10 single point with density of states, 2 runs (16 atoms, 9×9×9 k-mesh for the density of states, spin-polarised): 3.8 min (5×5×5 k-mesh) and 6.6 min (7×7×7 k-mesh) on 16 vCPUs (AMD EPYC).", "Our DFT code, r²SCAN+rVV10 single point with density of states (16 atoms, 7×7×7 k-mesh, 9×9×9 k-mesh for the density of states, spin-polarised): 5.7 min on 32 vCPUs (AMD EPYC).", "Together these used 5.8 vCPU-hours."]}}